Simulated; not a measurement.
{"step": "CH3N(CH2)CHCHN(CH2)CH2* → CH3N(CH)CHCHN(CH2)CH2* + H*", "face": "δ-Ni₂Si(100)", "about": "Part of a network of reactions for the thermal atomic layer deposition of Ni2Si on itself. The slab was cut from the crystal at rev-vdW-DF2's lattice (a = 5.016, b = 3.715, c = 7.040 Å), and is 6.9 Å thick, with its lowest 44% of atoms held and Ni outermost. In rev-vdW-DF2 it had the lowest surface energy, by only 1 to 3%, of 57 endings of 9 low-index faces that aren't polar, each in its smallest cell, at chemical potentials midway between those of the film's equilibria with its two neighbouring solids. In rev-vdW-DF2's tests of this slab with Cl, CO and an adatom, a finer k-mesh than the energies' moved an energy of adsorption by up to 0.007 eV (0.5%), a wider cell (where the site was the same) by 0.009 eV (0.7%), and more held layers by 0.07 eV (5.0%), where the percentages are of those energies' mean size. The film is taken to be this form of the crystal, though it may grow in another, or be amorphous.", "method": "Plane-wave PAW DFT in our DFT code. rev-vdW-DF2 made the structures and vibrations, from starts that learned potentials proposed, and r²SCAN+rVV10, optB88-vdW and RPBE are single points on those structures. optB88-vdW is close kin to rev-vdW-DF2, so their agreement shows little, and RPBE has no dispersion, so it binds large fragments too weakly. A star marks what is adsorbed. Each fragment is alone in its cell on a clean face, where a film that grows is crowded and rough. Energies are electronic, with no zero-point energy unless they say so. The slab is Ni48Si24, with its lowest 32 atoms held, in a cell of 1.05 nm² by 25 Å, with a dipole correction. Its k-mesh is 2×2 shifted for structures and 3×3 for energies, which are extrapolated from a Gaussian smearing of 0.2 eV. Each energy had a search for lower electronic states. rev-vdW-DF2's also tested for a magnet, and the other methods have spin only where it found one. Wavenumbers are with the slab held still, so by the reduced mass the stretch of a bond to one of its atoms is too low, by up to about half where that atom is much the lighter. Reactants and products are each at their lowest found, and apart, from runs that aren't among those timed here. Atoms count as bonded within 1.22 times the sum of their covalent radii plus 0.1 Å, and hollows of different stacking aren't told apart.", "search": "The learned potential PET-MAD began 18 scans and 40 guesses with the bonds half made, and refined the lowest, which it also tried at 24 other places. Another learned potential climbed from 32 copies of the lowest tops. DFT tried 3 of the lowest paths, and a lower one may exist. Moves between sites and conformers are taken to be faster than the step. One calculator jumped between all these structures, which is the likely cause of any warning on its trajectory's energy.", "known_errors": ["Against 15 barriers of small molecules on Ru, Rh, Ir and NiAl, derived from measurements (three are those of functionals that match molecular beams, one of them RPBE), the mean absolute error was 0.41 eV (46% of the mean size) in rev-vdW-DF2, 0.50 (55%) in r²SCAN+rVV10, 0.35 (39%) in optB88-vdW and 0.16 (18%) in RPBE. On average rev-vdW-DF2 put the 7 from the gas 0.56 eV (77%) too low, the 5 splittings on the surface 0.29 eV (31%) too low and the 3 recombinations 0.28 eV (22%) too high. In rev-vdW-DF2, 29 differences between them of over 0.2 eV (0.87 on average) were 58% off, and 86% had the right sign. So rev-vdW-DF2 missed our pass mark (0.2 eV and 25%, with differences under 50% off and 85% right in sign). RPBE met it. Trends between faces are barely tested. No measured case had a halogen, a precursor or a large ligand, or was on Mo or a silicide.", "A random 162 steps were searched again on PET-MAD alone, about three times as hard and from another seed. In rev-vdW-DF2 its top was over 0.1 eV lower (about 14% of a typical barrier) in 24, and that much higher in 11. Only 10 of the lower ones were converged saddles that lead to the products, and those were at most 0.5 eV lower.", "As a test of the program alone, VASP made r²SCAN+rVV10 single points on the same structures for 1099 steps of smaller fragments without spin. Its barriers differed from our DFT code's by a mean 0.004 eV (0.6% of their mean size), and by at most 0.03."], "outcome": "The top is a saddle that was converged on DFT's forces, with a negative curvature along its mode. DFT relaxations from its two sides gave the structures before and after it. Those could stop at 0.05 eV/Å, so either may be a shelf and no true minimum.", "top_above_the_reactants_eV": {"rev-vdW-DF2": 0.88, "r²SCAN+rVV10": 0.86, "optB88-vdW": 0.97, "RPBE": 1.02, "range": "0.16 eV, 17% of their mean size (0.11 eV without RPBE)"}, "reaction_energy_eV": {"rev-vdW-DF2": 0.45, "r²SCAN+rVV10": 0.42, "optB88-vdW": 0.53, "RPBE": 0.41, "range": "0.12 eV, 27% of their mean size (0.11 eV without RPBE)", "signs": "agree"}, "rates": {"about": "By transition-state theory, at kT/h over the highest in free energy of the top and the two sides, with no tunnelling, diffusion or count of equivalent paths. Where two fragments meet, a constant is per site, and is to be multiplied by both coverages. The adsorbate's atoms vibrate harmonically on a rigid slab, with imaginary modes and those under 50 cm⁻¹ raised to that, which understates the entropy of what is loosely bound.", "°C": [200, 300, 400], "forward": {"rev-vdW-DF2_zero_point_change_to_the_top_eV": -0.15, "rev-vdW-DF2_prefactor_over_the_top_at_300_°C_per_s": "4.0e+12", "log10_rate_constant_per_s": {"rev-vdW-DF2": [4.7, 6.1, 7.1], "r²SCAN+rVV10": [4.9, 6.3, 7.3], "optB88-vdW": [3.8, 5.4, 6.5], "RPBE": [3.2, 4.9, 6.1], "range": [1.7, 1.4, 1.2], "range_without_RPBE": [1.1, 0.9, 0.8]}}, "backward": {"rev-vdW-DF2_zero_point_change_to_the_top_eV": -0.02, "rev-vdW-DF2_prefactor_over_the_top_at_300_°C_per_s": "3.8e+12", "log10_rate_constant_per_s": {"rev-vdW-DF2": [8.2, 9.0, 9.6], "r²SCAN+rVV10": [8.1, 8.9, 9.5], "optB88-vdW": [8.1, 8.9, 9.5], "RPBE": [6.3, 7.4, 8.2], "range": [1.9, 1.6, 1.4], "range_without_RPBE": [0.1, 0.1, 0.1]}}}, "in_rev-vdW-DF2": {"apart": {"CH3N(CH2)CHCHN(CH2)CH2*": "C to 1 Ni (×5)", "CH3N(CH)CHCHN(CH2)CH2*": "C to 1 Ni (×5)", "H*": "H to 2 Ni"}, "along_the_path": {"before": {"eV_against_the_top_on_the_structures_mesh": -0.69, "parting_C13–H14_Å": 1.1, "bonded": "C to 1 Si; C to 1 Ni (×4)"}, "top": {"eV_against_the_top_on_the_structures_mesh": 0.0, "parting_C13–H14_Å": 1.79, "bonded": "C to 1 Si; C to 1 Ni (×3); C to 2 Ni; H to 1 Ni"}, "after": {"eV_against_the_top_on_the_structures_mesh": -0.18, "parting_C13–H14_Å": 2.74, "bonded": "C to 1 Si; C to 1 Ni (×3); C to 2 Ni; H to 1 Ni and 1 Si"}}, "at_the_top": {"bonds_to_the_slab_Å": {"C1–Si(s)": [2.05], "C5–Ni(s)": [2.06], "C8–Ni(s)": [2.06], "C10–Ni(s)": [2.04], "C13–Ni(s)": [1.88, 2.23], "H14–Ni(s)": [1.5]}, "own_bonds_Å": {"C1–N4": 1.45, "N4–C5": 1.43, "N4–C8": 1.4, "C8–C10": 1.42, "C10–N12": 1.41, "N12–C13": 1.38, "N12–C16": 1.46}, "bader_charge_e": -0.74, "bader_charges_e": {"C1": -0.15, "N4": -1.04, "C5": 0.2, "C8": 0.3, "C10": 0.26, "N12": -1.08, "C13": 0.2, "C16": 0.33}, "work_function_eV": {"clean": 4.95, "with_it": 3.87}, "d_band_centre_of_the_bonded_atoms_when_clean_eV": -1.41, "largest_move_of_a_slab_atom_Å": 0.5, "wavenumbers_cm-1": "559i 83 115 142 182 216 246 282 288 312 359 376 388 423 433 476 501 536 553 630 656 705 727 788 823 845 900 921 1044 1060 1090 1093 1107 1144 1205 1219 1267 1317 1321 1328 1399 1401 1418 1422 1449 1484 1850 2856 2944 2945 2947 2984 3026 3030 3042 3071 3092", "structure_Å": "C1 0.00 0.00 1.53; H2 0.03 -1.09 1.64; H3 -0.84 0.40 2.13; N4 1.25 0.56 1.99; C5 2.44 -0.22 1.91; H6 2.25 -1.24 2.28; H7 3.25 0.26 2.49; C8 1.40 1.94 1.90; H9 2.38 2.30 2.22; C10 0.32 2.85 1.73; H11 -0.71 2.51 1.71; N12 0.43 4.23 2.02; C13 -0.41 5.15 1.41; H14 -2.08 4.52 1.58; H15 -0.45 6.07 2.02; C16 1.63 4.73 2.68; H17 2.49 4.69 1.98; H18 1.47 5.78 2.95; H19 1.85 4.14 3.57; Si(s) -0.41 0.38 -0.44; Ni(s) 3.48 -0.43 0.14; Ni(s) 1.06 2.33 -0.10; Ni(s) 0.04 6.39 -0.38; Ni(s) -1.73 4.72 0.14"}}, "run_times": ["a search for a fragment's poses with the learned potential PET-MAD (91 atoms): 711 s on 16 vCPUs (AMD EPYC).", "a search for a step's saddles with the learned potential PET-MAD (91 atoms): 750 s on 16 vCPUs (Intel Xeon).", "rev-vdW-DF2 search for a saddle and its ends in our DFT code, with the learned potential PET-MAD choosing the steps, 2 runs (91 atoms): 669 to 807 s each on 16 vCPUs (Intel Xeon).", "rev-vdW-DF2 relaxation of a slab in our DFT code (72 atoms): 23 s on 16 vCPUs (AMD EPYC).", "rev-vdW-DF2 single point on a slab in our DFT code, with a search for lower electronic states, 3 runs (72 to 91 atoms): 17 to 357 s each on 16 vCPUs (AMD EPYC, Intel Xeon).", "r²SCAN+rVV10 single point on a slab in our DFT code, with a search for lower electronic states, 2 runs (72 to 91 atoms): 100 to 282 s each on 16 vCPUs (AMD EPYC, Intel Xeon).", "optB88-vdW single point on a slab in our DFT code, with a search for lower electronic states, 2 runs (72 to 91 atoms): 37 to 48 s each on 16 vCPUs (AMD EPYC).", "RPBE single point on a slab in our DFT code, with a search for lower electronic states, 2 runs (72 to 91 atoms): 30 to 38 s each on 16 vCPUs (AMD EPYC).", "searches for saddles and their ends with a learned potential, and not DFT (91 atoms): 22 s on one shared H100.", "rev-vdW-DF2 force constants of an adsorbate by finite differences in our DFT code, 4 runs (91 atoms): 419 to 1,870 s each on 16 vCPUs (AMD EPYC, Intel Xeon)."]}